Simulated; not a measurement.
{"formula": "Sc2Cu2Sn", "space_group": "P4/mbm", "property": "orbital make-up of the electronic states", "method": {"name": "r²SCAN, with Löwdin's projections of the states", "program": "our DFT code", "known_error": "In our tests on 61 crystals, our DFT code and VASP agreed within 0.05 eV on a centre and 1 point on a share nine times in ten, but another choice of orbitals often changes a share by 10 to 60% of itself, and typically moves a centre by 0.1 eV, or by 0.3 for an early metal's d and 0.7 for a metal's p."}, "notes": ["Our DFT code projects the states on free atoms' orbitals, made orthogonal by Löwdin's method, and our own script averages over energy, so counts and shares are approximate.", "A shell's centre is the mean energy of the middle 80% of its filled states, over all its element's atoms, and its marks are the means around their 10% and 90% points. Its count includes its share of the bonds, so a formally empty shell has one too.", "Energies are from the Fermi level, and states are counted down to −12 eV, or −17 for Sc 3d, Sn 5s and Sn 5p. A shell may have gaps between its marks, so its centre is a mean and needn't be a level. Weight in a distant band can pull a mark far out, and the centre too.", "Densities of states are of both spins, and are converged to about 5%, except beside narrow peaks and in dips. Those at the Fermi level are averaged over about 0.1 eV, so beside a steep edge they take in its tail.", "The rest of the states lies in shells that aren't named, such as most elements' outer s, or in no orbital, as between the atoms. Most metals' empty p shells aren't projected on, so their neighbours' counts and shares take in part of that weight.", "The d shell of Sc is wide enough to take in part of the neighbours' states, so its weight in the filled states and at the Fermi level can be too high.", "These states are calculated without spin–orbit coupling, which would split Sn 5p."], "structure": {"cell": {"a": 7.109, "c": 3.53}, "sites": [["Sc", "4g", 0.1671, 0.6671, 0], ["Cu", "4h", 0.3767, 0.8767, 0.5], ["Sn", "2b", 0, 0, 0.5]], "relaxed_in": "r²SCAN", "starting_structure": "a calculated one from the Open Quantum Materials Database"}, "values": {"filled_shells": {"Sc 3d": {"electrons_per_atom": 2.0, "centre_eV": -1.96, "lower_mark_eV": -4.9, "upper_mark_eV": -0.2}, "Cu 3d": {"electrons_per_atom": 9.7, "centre_eV": -3.54, "lower_mark_eV": -4.1, "upper_mark_eV": -2.8}, "Sn 5s": {"electrons_per_atom": 1.5, "centre_eV": -7.89, "lower_mark_eV": -9.3, "upper_mark_eV": -3.3}, "Sn 5p": {"electrons_per_atom": 3.3, "centre_eV": -3.03, "lower_mark_eV": -5.5, "upper_mark_eV": -0.8}}, "states_at_the_fermi_level_per_eV_per_atom": 0.41, "mean_states_per_eV_per_atom_in_ranges_from_the_fermi_level": {"−1.5 to 0 eV": 0.54, "−0.3 to 0 eV": 0.63, "0 to 0.3 eV": 0.36, "0 to 1.5 eV": 0.6}, "shares_at_the_fermi_level_percent": {"Sc 3d": 59, "Sn 5p": 12, "Cu 3d": 6, "Sn 5s": 1, "the rest": 22}, "states_at_the_fermi_level_per_eV_per_atom_of_its_element": {"Sc 3d": 0.61, "Cu 3d": 0.066, "Sn 5s": 0.016, "Sn 5p": 0.24}}, "ground_state": {"method": "r²SCAN", "program": "our DFT code", "energy_above_hull_meV_per_atom": 25, "magnetic_order": "none"}, "notes_on_the_results": {"notes": ["Within 1.5 eV of the Fermi level the density of states, per eV and atom and averaged over about 0.1 eV, is highest (1.06) at +0.90 eV. It stays above half of that from +0.63 to +1.23 eV. Within 1.5 eV of the Fermi level it is lowest (0.35) at +0.15 eV."]}, "run_times": {"this_property": ["Our DFT code, r²SCAN single point with density of states (10 atoms, 250 k-points, 1,900-point k-mesh for the density of states): 31 s on 16 vCPUs (AMD EPYC)."]}}